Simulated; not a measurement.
{"formula": "RbLi7Si2O8", "space_group": "C2/m", "property": "band gap under pressure", "method": {"name": "r²SCAN, from cells of slightly less and more volume with the shape and atoms relaxed, at 0 K", "program": "dft", "known_error": "In our tests of r²SCAN on nine mostly stiff crystals without moments, the gap's dE/d ln V was on average 1.0 eV from the measured one and its dE/dP 7 meV per GPa, though a soft crystal's error per GPa can be many times that."}, "notes": ["The remaining notes are on the crystal's structure and ground state.", "The gap in r²SCAN is typically 20 to 30% too narrow, by our tests."], "values": {"gap_slope_with_pressure_meV_per_GPa": 83.2, "gap_slope_with_log_volume_eV": -5.77, "least_direct_gap_slope_with_log_volume_eV": -6.48, "hydrostatic_bulk_modulus_GPa": 69.4}, "structure": {"cell": {"a": 15.568, "b": 6.341, "c": 7.73, "beta": 90.54}, "sites": [["Rb", "4i", 0.2446, 0, 0.4689], ["Li", "2a", 0, 0, 0], ["Li", "2b", 0, 0.5, 0], ["Li", "4i", 0.0672, 0, 0.2897], ["Li", "4i", 0.3569, 0, 0.1343], ["Li", "8j", 0.0687, 0.2542, 0.633], ["Li", "8j", 0.1843, 0.2572, 0.1322], ["Si", "4i", 0.1468, 0, 0.861], ["Si", "4i", 0.4296, 0, 0.7066], ["O", "4i", 0.0522, 0, 0.7641], ["O", "4i", 0.1279, 0, 0.0697], ["O", "4i", 0.384, 0, 0.8975], ["O", "4i", 0.467, 0, 0.2506], ["O", "8j", 0.0984, 0.2831, 0.3944], ["O", "8j", 0.1965, 0.2172, 0.8063]], "relaxed_in": "r²SCAN", "starting_structure": "a calculated one from the Materials Project"}, "ground_state": {"method": "r²SCAN", "program": "dft", "energy_above_hull_meV_per_atom": 0, "band_gap_eV": 5.67, "magnetic_order": "none"}, "notes_on_the_results": {"notes": ["With 2% less and more volume (steps of 0.02 in ln V), and the shape and atoms relaxed, the pressure changes by +1.47 and −1.30 GPa, which is a bulk modulus of 69.4 GPa. Each 1% of volume changes a by 0.37%, b by 0.28% and c by 0.35%, and the angles too.", "The r²SCAN gap changes by +116 meV when squeezed and by −115 meV when stretched, so dE/d ln V is −5.77 eV and dE/dP is 83.2 meV per GPa.", "The least direct gap changes by +126 meV when squeezed and by −134 meV when stretched, so its dE/d ln V is −6.48 eV and its dE/dP is 93.5 meV per GPa."]}, "run_times": {"this_property": ["r²SCAN relaxation in a fixed cell, 7 runs (36 atoms, 96 k-points): from 16 s (2 steps) to 43 s (6 steps) on 16 vCPUs (AMD EPYC), summing to 3.1 min.", "r²SCAN single point with band energies, 3 runs (36 atoms, bands at 43 k-points): from 14 s (36 k-points) to 15 s (30 k-points) on 16 vCPUs (AMD EPYC), summing to 43 s.", "Together these used 61 vCPU-minutes."]}}